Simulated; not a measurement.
{"formula": "CoIr", "space_group": "I4_1/amd", "property": "magnetocrystalline anisotropy and orbital moments", "method": {"name": "r²SCAN with spin–orbit coupling, in the projected form, by second variation, summed by tetrahedra", "program": "dft", "known_error": "On 20 ferromagnetic metals in our tests, given their measured structures and orders, it had the measured easy direction for 16 and the anisotropy constant within a factor of two for 10, but another order can reverse its sign. r²SCAN has no unique form for spins that can tilt. On 60 random magnets with small cells, in the DFT code but with smearing, older PAW data and coarser k-meshes, the spin–orbit part in its multicollinear form, which we trust less, differed from the projected form's by a median of 21%, and had the other sign for 6. In the projected form, second variation came within 10% of self-consistent runs for 56 of the 58 of those that had both."}, "notes": ["With so heavy an element, second variation can be a third off a self-consistent result.", "The anisotropy is for 0 K, and includes the dipolar energy. We haven't tested the orbital moments against measurements.", "The remaining notes are on the crystal's structure and ground state.", "r²SCAN puts the magnetic metals Cr, Fe and Co too low in energy beside many of their compounds, so one that has been made can seem unstable, most of all where that element is among its competing phases.", "A non-collinear magnetic order, of which none was calculated, may be lower.", "r²SCAN can give a metal moments that are too large, or that the real one lacks, and can choose the wrong order."], "caution": "The crystal's structure or ground state is in some doubt; see the notes after the results.", "structure": {"origin_choice": 2, "cell": {"a": 3.7, "c": 7.379}, "sites": [["Co", "4a", 0, 0.75, 0.125], ["Ir", "4b", 0, 0.25, 0.375]], "relaxed_in": "r²SCAN", "starting_structure": "a calculated one from the Alexandria database"}, "values": {"anisotropy_constant_MJ_per_m3": -25.3, "anisotropy_energy_meV_per_magnetic_atom": -4.0, "easy_plane_at_right_angles_to": "c", "direction_is_clear_of_the_k_point_error": true, "field_that_turns_it_out_of_the_plane_T": 75, "spin_magnetisation_T": 0.85, "orbital_moments_μB": {"spins along c": {"Co": 0.072, "Ir": -0.014}, "spins along a": {"Co": 0.098, "Ir": -0.027}}}, "ground_state": {"method": "r²SCAN", "program": "dft", "energy_above_hull_meV_per_atom": 60, "magnetic_order": "ferromagnetic"}, "notes_on_the_results": {"notes": ["Spin–orbit coupling is added to the collinear state by second variation. In r²SCAN the spin moments within atomic spheres are Co 1.85, Ir 0.13 μB.", "The spins lie in the plane at right angles to c. Along c they cost 3.99 meV per magnetic atom more, so K = −25.31 MJ/m³, to within about 1.02 from the k-points and how they are summed.", "In meV per magnetic atom, the energy along a less that along c is made of −3.68 from spin–orbit coupling in second variation with smearing, −0.32 from removing the smearing and +0.01 from the dipolar fields between the atoms (without a sample's shape). Half the change in each element's spin–orbit energy is Co +0.27, Ir −3.55. That splits what two elements cause together equally between them, and would add up to the first part if second order were exact.", "Orbital moments are means over a site's atoms, projected on orthogonalised (Löwdin) atomic orbitals, in second variation, and positive where parallel to the atom's spin.", "As a magnet it has no easy axis, and so no magnetic hardness.", "The dipolar part is summed over the spin density of the run without spin–orbit coupling. It leaves out each atom's field on itself, taking an atom to be all the points that lie nearest to it.", "In its projected form, r²SCAN sees the spin density only along the direction that is being tested, so a tilt of the spins away from that direction has no exchange field.", "The finest k-mesh has 6,912 points. The directions' energies are summed on it by tetrahedra, which have no smearing but converge more slowly with the k-mesh. The density, the spin and orbital moments and the elements' shares have a Gaussian smearing of 0.1 eV. The PAW data and the cutoff, of 627 eV, are the defaults of the DFT code.", "The remaining notes are on the crystal's structure and ground state.", "Another structure of this formula, one from the Materials Project in space group P-6m2, lies 49 meV per atom below the crystal."]}, "run_times": {"this_property": ["r²SCAN single point (4 atoms, 864 k-points, spin-polarised): 16 s on 4 vCPUs (Intel Xeon).", "NumPy and SciPy, dipolar sum over the spin density: 1 s on 4 vCPUs (Intel Xeon).", "r²SCAN single point with force-theorem magnetic anisotropy, continued from the converged state (4 atoms, 864 k-points, 6,912-point k-mesh for the non-self-consistent bands, spin-polarised): 1.9 min on 4 vCPUs (Intel Xeon).", "Together these used 8.6 vCPU-minutes."]}}